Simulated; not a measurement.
{"formula": "IrPd2In3", "space_group": "Cmmm", "property": "relaxed structure and formation energy", "method": {"name": "r²SCAN", "program": "dft", "known_error": "On alloys and other crystals with few anions or none in our tests, it missed measured formation enthalpies by 0.05 eV per atom and volumes by 1.5% on average. Its competing phases and elements may have used any of our builds. Put on one zero, their energies agreed within 0.13 meV per atom in nine of ten, but about one magnetic run in fifty ended in another state."}, "notes": ["A learned potential took the relaxation's first steps, and DFT finished it. No distortion of lower symmetry was looked for, except any that an order of spins or orbitals brings, so the crystal may be unstable against one.", "The values with spin–orbit coupling rest on a further run, with no atom moved. All the others leave it out.", "The hull is built from a list of measured and predicted phases of these elements, in the same method. Most of those were relaxed by a learned potential and then loosely by DFT, which in a few left the potential's cell as it was.", "In our tests the cohesive energies of 22 transition metals missed by 0.4 eV per atom on average, and a compound carries its elements' errors in proportion.", "The states at the Fermi level are averaged over about 0.1 eV.", "A label such as Pd1 counts that element's sites, in the structure's order.", "The formation energy is relative to fcc Ir, fcc Pd (ferromagnetic in r²SCAN, unlike the real metal; the moments lower that metal by about 10 meV per Pd atom) and tetragonal In.", "Our list of phases has no other structure of this formula, so none was compared."], "values": {"formation_energy_eV_per_atom": -0.405, "energy_above_hull_meV_per_atom": 58, "cohesive_energy_eV_per_atom": 4.16, "band_gap_eV": 0.0, "states_at_fermi_level_per_eV_per_atom": 0.44, "unenhanced_sommerfeld_coefficient_mJ_per_K2_per_mol_of_atoms": 1.03, "density_g_per_cm3": 12.04, "volume_Å3_per_atom": 17.23, "magnetic_order": "none", "formation_energy_with_spin_orbit_eV_per_atom": -0.395, "band_gap_with_spin_orbit_eV": 0.0, "states_at_fermi_level_with_spin_orbit_per_eV_per_atom": 0.43, "dimensions_of_bonding": 3, "is_polar": false, "nearest_neighbours_Å": {"Ir–In": 2.8, "Pd–In": 2.8}, "neighbours": {"Ir": "8 In (4 at 2.80 and 4 at 2.81 Å), 2 Pd at 3.21 Å and 2 Ir at 3.22 Å", "Pd1": "8 In (4 at 2.80 and 4 at 2.83 Å), 4 Ir at 3.21 Å and 2 Pd at 3.33 Å", "Pd2": "8 In (4 at 2.83 and 4 at 2.84 Å) and 6 Pd (4 at 3.19 and 2 at 3.33 Å)", "Pd3": "8 In (2 at 2.81, 4 at 2.83 and 2 at 2.85 Å) and 4 Pd (2 at 3.19 and 2 at 3.28 Å)", "In1": "6 Pd (2 at 2.80, 2 at 2.81 and 2 at 2.83 Å), 2 Ir at 2.80 Å and 5 In (4 at 3.23 and 1 at 3.27 Å)", "In2": "3 Ir (1 at 2.80 and 2 at 2.81 Å), 5 Pd (3 at 2.83, 1 at 2.84 and 1 at 2.85 Å) and 6 In at 3.19 to 3.36 Å"}, "lowest_mixture_of_other_formulas": [{"formula": "Pd2In3", "space_group": "P-3m1", "share_of_atoms": 0.833, "formation_energy_eV_per_atom": -0.556, "structure_is_from": "the Materials Project"}, {"formula": "Ir", "share_of_atoms": 0.167}], "energy_above_that_mixture_meV_per_atom": 58}, "structure": {"cell": {"a": 4.544, "b": 13.665, "c": 6.66}, "sites": [["Ir", "4i", 0, 0.3336, 0], ["Pd", "2a", 0, 0, 0], ["Pd", "2d", 0, 0, 0.5], ["Pd", "4j", 0, 0.3364, 0.5], ["In", "4l", 0, 0.5, 0.2457], ["In", "8n", 0, 0.1679, 0.2477]], "relaxed_in": "r²SCAN", "before_relaxation": {"source": "a calculated one from the Alexandria database", "space_group": "Cmmm", "cell": {"a": 4.575, "b": 13.76, "c": 6.754}, "sites": [["Ir", "4i", 0, 0.3345, 0], ["Pd", "2a", 0, 0, 0], ["Pd", "2d", 0, 0, 0.5], ["Pd", "4j", 0, 0.3353, 0.5], ["In", "4l", 0, 0.5, 0.2468], ["In", "8n", 0, 0.168, 0.2474]]}}, "notes_on_the_results": {"notes": ["No lower state came from starting with parallel or opposed spins."]}, "run_times": {"relaxation_and_ground_state": ["The learned potential PET-MAD, first guess at the structure, which DFT may not use (12 atoms): 12 s on 4 vCPUs (AMD EPYC).", "r²SCAN single point, 8 runs (12 atoms): from 12 s (192 k-points, light settings) to 36 s (432 k-points) on 4 vCPUs, summing to 3.0 min.", "r²SCAN single point, 4 runs (24 atoms, spin-polarised, light settings): from 13 s to 20 s (both of those: 80 k-points) on 16 vCPUs (AMD EPYC), summing to 66 s.", "r²SCAN relaxation, 4 runs (12 atoms): from 9 s (192 k-points, 2 steps) to 31 s (192 k-points, spin-polarised, 10 steps) on 16 vCPUs (AMD EPYC), summing to 93 s.", "r²SCAN single point with band energies (12 atoms, 192 k-points, bands at 214 k-points): 14 s on 16 vCPUs (Intel Xeon).", "r²SCAN single point with density of states (12 atoms, 135 k-points, 1,080-point k-mesh for the density of states): 12 s on 16 vCPUs (AMD EPYC).", "r²SCAN+SOC single point with density of states (12 atoms, 135 k-points, 1,080-point k-mesh for the density of states): 57 s on 16 vCPUs (AMD EPYC).", "Together these used 78 vCPU-minutes."]}}